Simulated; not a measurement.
{"formula": "Ti11PdP8", "space_group": "Pbam", "property": "relaxed structure and formation energy", "method": {"name": "r²SCAN", "program": "dft", "known_error": "On compounds other than oxides and halides in our tests, it missed measured formation enthalpies by 0.06 eV per atom and volumes by 1.6% on average. Its competing phases and elements may have used any of our builds. Put on one zero, their energies agreed within 0.13 meV per atom in nine of ten, but about one magnetic run in fifty ended in another state."}, "notes": ["A learned potential took the relaxation's first steps, and DFT finished it. No distortion of lower symmetry was looked for, except any that an order of spins or orbitals brings, so the crystal may be unstable against one.", "The hull is built from a list of measured and predicted phases of these elements, in the same method. Most of those were relaxed by a learned potential and then loosely by DFT, which in a few left the potential's cell as it was.", "In our tests the cohesive energies of 22 transition metals missed by 0.4 eV per atom on average, and a compound carries its elements' errors in proportion.", "The states at the Fermi level are averaged over about 0.1 eV.", "A label such as Ti1 counts that element's sites, in the structure's order.", "Our list of phases has no other structure of this formula, so none was compared."], "structure": {"cell": {"a": 9.453, "b": 18.512, "c": 3.44}, "sites": [["Ti", "2a", 0, 0, 0], ["Ti", "4g", 0.0091, 0.2722, 0], ["Ti", "4g", 0.1461, 0.5897, 0], ["Ti", "4g", 0.1955, 0.4325, 0], ["Ti", "4h", 0.1007, 0.1467, 0.5], ["Ti", "4h", 0.2285, 0.8028, 0.5], ["Pd", "2d", 0, 0.5, 0.5], ["P", "4g", 0.082, 0.8672, 0], ["P", "4g", 0.2468, 0.2084, 0], ["P", "4h", 0.0431, 0.3692, 0.5], ["P", "4h", 0.2033, 0.0225, 0.5]], "relaxed_in": "r²SCAN", "before_relaxation": {"source": "a guess, made by putting other elements into another crystal's structure, and relaxing or resizing it with learned potentials", "space_group": "Pbam", "cell": {"a": 9.468, "b": 18.532, "c": 3.412}, "sites": [["Ti", "2a", 0, 0, 0], ["Ti", "4g", 0.0061, 0.2712, 0], ["Ti", "4g", 0.1554, 0.5877, 0], ["Ti", "4g", 0.1901, 0.43, 0], ["Ti", "4h", 0.1019, 0.1428, 0.5], ["Ti", "4h", 0.2337, 0.8034, 0.5], ["Pd", "2d", 0, 0.5, 0.5], ["P", "4g", 0.0844, 0.8677, 0], ["P", "4g", 0.2444, 0.2075, 0], ["P", "4h", 0.0349, 0.3683, 0.5], ["P", "4h", 0.2002, 0.0184, 0.5]]}}, "values": {"formation_energy_eV_per_atom": -1.237, "energy_above_hull_meV_per_atom": 7, "cohesive_energy_eV_per_atom": 5.37, "band_gap_eV": 0.0, "states_at_fermi_level_per_eV_per_atom": 0.56, "unenhanced_sommerfeld_coefficient_mJ_per_K2_per_mol_of_atoms": 1.33, "density_g_per_cm3": 4.86, "volume_Å3_per_atom": 15.05, "magnetic_order": "none", "dimensions_of_bonding": 3, "is_polar": false, "nearest_neighbours_Å": {"Ti–P": 2.42, "Pd–P": 2.46}, "neighbours": {"Ti1": "6 P (2 at 2.58 and 4 at 2.61 Å) and 8 Ti (2 at 3.14, 4 at 3.35 and 2 at 3.44 Å) [TiP₆ octahedron, angles 82 to 98°]", "Ti2": "5 P (3 at 2.51, 1 at 2.54 and 1 at 2.72 Å) and 10 Ti at 2.95 to 3.45 Å", "Ti3": "5 P (1 at 2.42, 2 at 2.56 and 2 at 2.60 Å), 2 Pd at 2.76 Å and 7 Ti at 2.95 to 3.44 Å", "Ti4": "5 P (1 at 2.43, 2 at 2.53 and 2 at 2.58 Å), 2 Pd at 2.82 Å and 8 Ti at 2.95 to 3.45 Å", "Ti5 and Ti6": "5 P at 2.45 to 2.51 Å and 10 Ti at 3.02 to 3.44 Å", "Pd": "4 P (2 at 2.46 and 2 at 2.84 Å, the nearest two 180° apart) and 8 Ti (4 at 2.76 and 4 at 2.82 Å)", "P1": "7 Ti at 2.43 to 2.72 Å", "P2": "7 Ti at 2.42 to 2.54 Å", "P3": "1 Pd at 2.46 Å and 7 Ti at 2.48 to 2.60 Å", "P4": "7 Ti at 2.49 to 2.61 Å and 1 Pd at 2.84 Å"}, "shortest_distances_of_other_pairs_Å": {"Pd–Pd": 3.44}, "lowest_mixture_of_other_formulas": [{"formula": "Ti3P2", "space_group": "Pnma", "share_of_atoms": 0.667, "formation_energy_eV_per_atom": -1.274, "structure_is_by_analogy": true}, {"formula": "TiP", "space_group": "P6_3/mmc", "share_of_atoms": 0.267, "formation_energy_eV_per_atom": -1.314, "structure_is_from": "the Materials Project"}, {"formula": "TiPd3", "space_group": "P6_3/mmc", "share_of_atoms": 0.067, "formation_energy_eV_per_atom": -0.658, "structure_is_from": "the Materials Project"}], "energy_above_that_mixture_meV_per_atom": 7}, "notes_on_the_results": {"notes": ["Through its 5 to 6 P, each Ti shares faces with 0 to 2 Ti, edges with 7 to 10 Ti and 0 to 2 Pd, and corners with 10 to 14 Ti (Ti–P–Ti 87 to 159°) and 0 to 4 Pd. Through its 4 P, Pd shares edges with 8 Ti, and corners with 12 Ti.", "The formation energy is relative to ω-Ti (lower in r²SCAN than its usual form), fcc Pd (ferromagnetic in r²SCAN, unlike the real metal; the moments lower that metal by about 10 meV per Pd atom) and black P (measured enthalpies usually start from red P or else from white P, which lies higher).", "The relaxed crystal is itself among the listed phases, one built by analogy with a form of Ti₁₁CuP₈.", "No lower state came from starting with parallel or opposed spins. The first, coarse run had moments, which died in the relaxation."]}, "run_times": {"relaxation_and_ground_state": ["The learned potential PET-MAD, first guess at the structure, which DFT may not use (40 atoms): 16 s on 4 vCPUs (AMD EPYC).", "r²SCAN single point, 11 runs: from 21 s (40 atoms, 72 k-points, light settings) to 2.1 min (80 atoms, 36 k-points, spin-polarised, light settings) on 16 vCPUs (Intel Xeon), summing to 11 min.", "r²SCAN relaxation, 2 runs (40 atoms, 84 k-points, spin-polarised, 7 steps): 1.8 to 3.3 min each on 16 vCPUs (Intel Xeon).", "r²SCAN single point with band energies (40 atoms, 96 k-points, bands at 98 k-points): 2.0 min on 16 vCPUs (Intel Xeon).", "Together these used 4.8 vCPU-hours."]}}